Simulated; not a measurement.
{"formula": "La4BiTe3", "space_group": "I4/mmm", "property": "optical response and colour of a metal", "method": {"name": "r²SCAN+rVV10", "program": "dft", "known_error": "In our tests on 21 metals, its reflectance near 633 nm missed the measured one by 4 percentage points in the median, but by 19 to 28 in copper, TiN and AuAl₂, and in an earlier test by 38 in VN."}, "notes": ["The spectrum is that of independent particles, without local fields or spin–orbit coupling. The free electrons' damping isn't calculated, but taken as 0.1 eV. The transitions between bands are smeared by 0.1 eV, and their lifetimes, which would smooth peaks and dips, are left out.", "A reflectance is a flat surface's at normal incidence, and the colour is that of its mirror reflection in daylight. They and ε are means over polarisations. The film is free-standing and has that mean ε, and the sunlight is AM1.5G. The sphere is far smaller than the wavelength, and a value for a range is a mean over photon energy.", "r²SCAN+rVV10 misplaces the f levels of La, so the transitions from or to them are unreliable.", "The lowest plasmon is taken as the first energy at which ε₁ rises through zero with an ε₂ under 2, or under 5 if that zero is sharp. The strongest peak of energy loss can lie far higher. Over 8 eV ε₁ often grazes zero, so the plasmon can be many eV wide, and another zero could have counted. Its energy hasn't been tested against measurement."], "structure": {"cell": {"a": 6.505, "c": 13.002}, "sites": [["La", "4c", 0, 0.5, 0], ["La", "4e", 0, 0, 0.2503], ["Bi", "2a", 0, 0, 0], ["Te", "2b", 0, 0, 0.5], ["Te", "4d", 0, 0.5, 0.25]], "relaxed_in": "r²SCAN+rVV10", "starting_structure": "a calculated one from the Alexandria database"}, "values": {"unscreened_plasma_energy_of_free_electrons_eV": 4.21, "least_unscreened_plasma_energy_over_polarisations_eV": 3.87, "polarisation_of_plasmon_and_onset": "across c", "lowest_plasmon_eV": 10.53, "interband_onset_eV": null, "reflectance_percent": {"450 nm": 27, "550 nm": 22, "633 nm": 24, "650 nm": 24}, "permittivity_at_633_nm": {"ε1": 4.1, "ε2": 5.1}, "interband_ε2": {"0.5 eV": 5.9, "0.75 eV": 1.9, "1 eV": 1.4, "1.25 eV": 1.8, "1.5 eV": 2.1, "2 eV": 4.9, "3 eV": 5.9, "5 eV": 10}, "colour_CIELAB": {"L*": 55, "a*": 3, "b*": -6, "C*": 6}, "sunlight_absorbed_by_an_opaque_piece_percent": 59, "daylight_through_a_10_nm_film_percent": 61, "width_of_hyperbolic_range_eV": 0.0, "absorption_of_a_small_sphere_in_water_um2_per_um3": {"400 to 700 nm": 13, "700 to 1350 nm": 20}, "mean_interband_ε2_from_800_to_2500_nm": 2.1}, "ground_state": {"method": "r²SCAN+rVV10", "program": "dft", "energy_above_hull_meV_per_atom": 0, "magnetic_order": "none"}, "notes_on_the_results": {"notes": ["The free electrons' plasma energy is 4.21 eV (4.4 across c and 3.9 along c). The plasmon is given for light polarised across c, where the crystal conducts best. That polarisation's ε₁ first rises through zero at 1.45 eV, but with an ε₂ of 2.7 that is too damped to count as a plasmon. With such a loss a zero counts only if its width is under a fifth of its energy, and this one's width is 0.34 eV. The lowest zero that is sharp, or has little loss, is the plasmon at 10.53 eV.", "Up to 8 eV, the mean ε₂ of the transitions between bands has a local peak of 10 at 5.1 eV. For light polarised across c, the ε₂ of the transitions between bands is already over 1 at 0.3 eV, the lowest energy that is looked at, so no onset is given. A clear window, in which it stays under 1 just above the plasmon, is looked for only where the plasmon lies under 5 eV.", "Between 0.5 and 5 eV, a small sphere of it in water absorbs with its most prominent peak at 1.26 eV, where its cross-section for each volume is 49 μm² per μm³ and ε is −3.3 + 2.7i for the polarisation that absorbs most. The sphere's plasmon needs ε₁ near −3.5 and a small ε₂.", "From 5.73 eV to 5.82 eV, ε₁ is negative for one polarisation and positive for another, and that is the widest of several such stretches. But to count as hyperbolic it has to be larger in size than ε₂ in both, and no such range is 0.05 eV wide. Within that stretch it comes nearest at 5.76 eV, where ε is −0.52 + 6.6i across c and 0.07 + 7.0i along c."]}, "run_times": {"this_property": ["r²SCAN+rVV10 single point with independent-particle optics (8 atoms, 245 k-points, 122 empty bands): 42 min on 4 vCPUs (AMD EPYC)."]}}